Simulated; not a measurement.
{"material": "amorphous Al₀.₆Ta₀.₄O₁.₉ on Ge", "family": "amorphous insulators on silicon, germanium and other cubic channels", "design": {"channel": "Ge", "host": "Al", "guest": "Ta", "share": 0.4, "nitrogen": 0}, "what": "one cell of amorphous Al₀.₆Ta₀.₄O₁.₉", "formula": "Al23Ta15O72", "method": "Quenched from the melt with the learned potential PET-MAD, which also gave the vibrations, and relaxed with its cell in r²SCAN (our DFT code). The gap with vibrations is from one snapshot, so its difference from the gap at rest is noisy. A gap is at Γ. It passes over one filled level for every 20 anions, and up to as many empty ones that are spread over fewer than ten atoms. The optical permittivity is from r²SCAN in VASP.", "check_against_measurements": {"summary": "This method failed its check, against internal photoemission from one group on 12 channels and photoemission from seven groups on silicon. Between channels, a change in the insulator's conduction edge over the channel's valence edge was 0.68 eV off (root mean square), where 0.5 was allowed and predicting no change gives 0.70. A change of insulator was 0.69 eV off for electrons, against 0.64, and 0.87 for holes, against 0.92. Without silica, both were about twice as far off as predicting no change. Against internal photoemission, the conduction edges of insulators other than silica lay 0.5 eV too low on silicon, on average, and 0.5 eV too high on germanium. Barriers for holes were 0.7 eV too high on average, and Al₂O₃'s and HfO₂'s on silicon 0.9 to 2.3 eV too high. Nine of the alloy channels weren't compared, SiGe among them. The channel's gap, which the barrier for electrons subtracts, is unchecked, as are the density, the permittivity and the bonds.", "properties": {}}, "caveats": ["By our own rule, a cell is partly crystallised if its cations' strongest Bragg peak is over half a perfect crystal's. Glassy ones have 0.15 to 0.4 of it, and some lie between.", "The hybrid's gaps of these glasses can miss those of real films by about 2 eV either way. Silica's is 9.9 eV against a measured 8.9 (Afanas'ev and Stesmans, 2000)."], "quench_ps": 13.8, "partly_crystallised": false, "density_g_cm3": 4.883, "optical_permittivity_zz": 3.07, "gap_ev": {"r2scan": 4.329, "hse06": 5.436, "dielectric_dependent_pbe0": 6.938, "dielectric_dependent_pbe0_with_vibrations": 6.583}, "cations": {"Al": {"anions_around": 4.087, "median_bond_angstrom": 1.789}, "Ta": {"anions_around": 5.867, "median_bond_angstrom": 1.982}}, "largest_force_left_ev_angstrom": 0.056, "structure_from_learned_potential": {"lattice_angstrom": [[11.547, 0.0, 0.0], [0.0, 11.547, 0.0], [0.0, 0.0, 11.547]], "sites_fractional": [["Ta", 0.7259, 0.5032, 0.0556], ["O", 0.561, 0.696, 0.3095], ["O", 0.7554, 0.2299, 0.3228], ["Ta", 0.8541, 0.0346, 0.1232], ["Al", 0.8661, 0.9288, 0.8517], ["Ta", 0.8812, 0.2868, 0.2244], ["O", 0.888, 0.4052, 0.7074], ["Al", 0.1998, 0.5325, 0.2273], ["Al", 0.3698, 0.157, 0.4742], ["O", 0.946, 0.0556, 0.9267], ["Al", 0.4387, 0.2903, 0.888], ["O", 0.3643, 0.6011, 0.4298], ["O", 0.8477, 0.9959, 0.7115], ["Al", 0.0968, 0.7412, 0.9015], ["Al", 0.3753, 0.7002, 0.8544], ["Al", 0.8651, 0.7533, 0.1484], ["O", 0.626, 0.8645, 0.6613], ["O", 0.0349, 0.2364, 0.1692], ["Al", 0.4712, 0.8673, 0.6883], ["O", 0.0267, 0.9783, 0.5618], ["O", 0.5722, 0.5592, 0.5486], ["O", 0.4117, 0.9842, 0.761], ["O", 0.8266, 0.4217, 0.1549], ["Ta", 0.4045, 0.4919, 0.0367], ["O", 0.5986, 0.2822, 0.1782], ["O", 0.257, 0.4632, 0.9525], ["Al", 0.6415, 0.7498, 0.7696], ["O", 0.1003, 0.4805, 0.1247], ["O", 0.4426, 0.4068, 0.3858], ["O", 0.5582, 0.1965, 0.9242], ["O", 0.5998, 0.8132, 0.0826], ["O", 0.8258, 0.1873, 0.0852], ["O", 0.3301, 0.2327, 0.8066], ["O", 0.7153, 0.9902, 0.1833], ["Ta", 0.0947, 0.4621, 0.9647], ["Ta", 0.5258, 0.5587, 0.3985], ["O", 0.7928, 0.6465, 0.0683], ["O", 0.0052, 0.8576, 0.861], ["O", 0.6413, 0.4599, 0.3309], ["O", 0.5692, 0.512, 0.083], ["Al", 0.8168, 0.1183, 0.4129], ["O", 0.7415, 0.0162, 0.4876], ["O", 0.1835, 0.4691, 0.3609], ["O", 0.3108, 0.9003, 0.1955], ["Ta", 0.1056, 0.107, 0.236], ["Ta", 0.6254, 0.8311, 0.2414], ["O", 0.047, 0.0002, 0.1087], ["O", 0.1868, 0.034, 0.8623], ["O", 0.5249, 0.9355, 0.3157], ["O", 0.0068, 0.7583, 0.1836], ["Al", 0.2943, 0.7012, 0.5251], ["O", 0.0095, 0.1983, 0.7355], ["O", 0.3922, 0.6471, 0.992], ["Al", 0.0344, 0.2664, 0.4624], ["O", 0.6446, 0.1067, 0.7046], ["O", 0.3165, 0.0247, 0.4132], ["Ta", 0.1614, 0.9657, 0.4749], ["O", 0.1939, 0.8111, 0.4892], ["O", 0.7927, 0.2296, 0.8434], ["O", 0.1019, 0.3562, 0.5629], ["O", 0.4625, 0.1737, 0.346], ["O", 0.382, 0.5862, 0.7525], ["O", 0.3407, 0.4963, 0.1798], ["Al", 0.2273, 0.5623, 0.7364], ["O", 0.7523, 0.8071, 0.8554], ["O", 0.1162, 0.9391, 0.3095], ["O", 0.7451, 0.4499, 0.91], ["O", 0.4104, 0.3107, 0.0367], ["O", 0.8465, 0.8725, 0.0475], ["Al", 0.0816, 0.9685, 0.9523], ["Al", 0.0303, 0.3626, 0.6971], ["Al", 0.7131, 0.9879, 0.6293], ["Ta", 0.2806, 0.4327, 0.4834], ["O", 0.4378, 0.1591, 0.6082], ["O", 0.9142, 0.1792, 0.5192], ["Al", 0.7657, 0.3698, 0.7797], ["Ta", 0.5167, 0.4911, 0.7058], ["O", 0.0324, 0.6103, 0.9363], ["Al", 0.5747, 0.2204, 0.6255], ["O", 0.2791, 0.2751, 0.4641], ["Al", 0.9541, 0.0877, 0.6381], ["O", 0.9593, 0.3392, 0.3531], ["O", 0.9079, 0.0818, 0.2785], ["O", 0.7236, 0.0083, 0.928], ["Al", 0.6764, 0.1319, 0.8539], ["O", 0.1245, 0.4573, 0.7774], ["O", 0.629, 0.6027, 0.7561], ["Al", 0.9408, 0.2034, 0.8764], ["O", 0.1054, 0.1427, 0.398], ["O", 0.4828, 0.4317, 0.8649], ["O", 0.6264, 0.2589, 0.4917], ["O", 0.2241, 0.0661, 0.6051], ["O", 0.6234, 0.3482, 0.7092], ["O", 0.4762, 0.074, 0.1207], ["O", 0.3925, 0.7847, 0.5986], ["Ta", 0.3982, 0.0251, 0.2521], ["O", 0.0065, 0.3263, 0.9374], ["O", 0.4004, 0.4186, 0.6146], ["O", 0.497, 0.7853, 0.8198], ["Al", 0.7, 0.8691, 0.9872], ["Ta", 0.2923, 0.087, 0.7495], ["Al", 0.519, 0.2096, 0.0774], ["O", 0.1594, 0.8332, 0.0119], ["O", 0.2579, 0.1251, 0.2028], ["O", 0.2189, 0.7009, 0.8175], ["Ta", 0.1564, 0.8228, 0.1824], ["O", 0.2198, 0.5768, 0.5864], ["O", 0.7785, 0.7869, 0.2679], ["O", 0.2144, 0.6846, 0.228], ["Ta", 0.5812, 0.3018, 0.341]]}, "structure_after_r2scan": {"lattice_angstrom": [[11.526, -0.375, 0.264], [-0.375, 11.525, -0.041], [0.264, -0.041, 11.505]], "sites_fractional": [["Ta", 0.7076, 0.4776, 0.0899], ["O", 0.5574, 0.7005, 0.3163], ["O", 0.7652, 0.2305, 0.3104], ["Ta", 0.86, 0.0298, 0.1212], ["Al", 0.8708, 0.9191, 0.8406], ["Ta", 0.9053, 0.2897, 0.2149], ["O", 0.8842, 0.4089, 0.7207], ["Al", 0.1865, 0.5283, 0.2349], ["Al", 0.3775, 0.1689, 0.4647], ["O", 0.9423, 0.0438, 0.9217], ["Al", 0.4371, 0.2909, 0.8923], ["O", 0.3669, 0.5894, 0.4347], ["O", 0.8449, 0.9935, 0.7067], ["Al", 0.0944, 0.7388, 0.902], ["Al", 0.3734, 0.6984, 0.8614], ["Al", 0.8525, 0.7479, 0.152], ["O", 0.628, 0.8641, 0.657], ["O", 0.061, 0.2387, 0.1652], ["Al", 0.4728, 0.8662, 0.6873], ["O", 0.0251, 0.9794, 0.5595], ["O", 0.5797, 0.5523, 0.543], ["O", 0.4151, 0.9858, 0.7536], ["O", 0.8475, 0.4166, 0.1523], ["Ta", 0.3975, 0.4923, 0.0435], ["O", 0.6236, 0.3063, 0.1555], ["O", 0.2497, 0.4514, 0.9612], ["Al", 0.639, 0.7536, 0.7655], ["O", 0.0857, 0.4756, 0.1356], ["O", 0.4639, 0.4004, 0.3727], ["O", 0.5522, 0.1988, 0.9191], ["O", 0.5954, 0.8108, 0.0907], ["O", 0.8533, 0.1826, 0.0732], ["O", 0.3345, 0.233, 0.8035], ["O", 0.7146, 0.9975, 0.1857], ["Ta", 0.089, 0.4592, 0.973], ["Ta", 0.5327, 0.5553, 0.395], ["O", 0.7777, 0.6266, 0.0968], ["O", 0.0057, 0.8499, 0.8572], ["O", 0.6598, 0.4744, 0.3085], ["O", 0.5525, 0.5186, 0.0956], ["Al", 0.8212, 0.1233, 0.4049], ["O", 0.7361, 0.0209, 0.4795], ["O", 0.1766, 0.4646, 0.3703], ["O", 0.312, 0.897, 0.1861], ["Ta", 0.1139, 0.1071, 0.2319], ["Ta", 0.6237, 0.8391, 0.2466], ["O", 0.047, 0.0022, 0.1039], ["O", 0.1893, 0.0321, 0.8568], ["O", 0.5156, 0.9372, 0.3178], ["O", 0.9965, 0.7594, 0.1794], ["Al", 0.2965, 0.7016, 0.5201], ["O", 0.9998, 0.2004, 0.7399], ["O", 0.3845, 0.6468, 0.9983], ["Al", 0.0419, 0.2677, 0.4582], ["O", 0.6457, 0.1091, 0.6975], ["O", 0.317, 0.0349, 0.406], ["Ta", 0.1624, 0.9641, 0.4721], ["O", 0.2006, 0.8126, 0.487], ["O", 0.7843, 0.2268, 0.8493], ["O", 0.1026, 0.3564, 0.569], ["O", 0.4784, 0.1806, 0.336], ["O", 0.3807, 0.5857, 0.7563], ["O", 0.3252, 0.4938, 0.1861], ["Al", 0.2263, 0.5657, 0.7395], ["O", 0.7507, 0.8049, 0.8532], ["O", 0.1161, 0.9365, 0.307], ["O", 0.7268, 0.4375, 0.936], ["O", 0.4124, 0.3103, 0.0436], ["O", 0.8375, 0.8674, 0.0478], ["Al", 0.0802, 0.9651, 0.9493], ["Al", 0.0226, 0.3618, 0.7071], ["Al", 0.7145, 0.9916, 0.6237], ["Ta", 0.266, 0.4337, 0.4948], ["O", 0.4431, 0.1659, 0.5982], ["O", 0.9169, 0.1788, 0.5173], ["Al", 0.7584, 0.3707, 0.7981], ["Ta", 0.5124, 0.49, 0.7057], ["O", 0.0317, 0.6059, 0.9452], ["Al", 0.5838, 0.2247, 0.6212], ["O", 0.2822, 0.2782, 0.4627], ["Al", 0.9554, 0.0908, 0.6358], ["O", 0.9703, 0.3375, 0.3521], ["O", 0.9151, 0.0838, 0.2746], ["O", 0.7068, 0.0054, 0.9265], ["Al", 0.6655, 0.1247, 0.8516], ["O", 0.1225, 0.4563, 0.7831], ["O", 0.6247, 0.6066, 0.7501], ["Al", 0.9262, 0.1967, 0.889], ["O", 0.11, 0.1448, 0.3938], ["O", 0.4756, 0.4361, 0.8667], ["O", 0.6374, 0.2762, 0.4864], ["O", 0.2252, 0.0628, 0.603], ["O", 0.6204, 0.3504, 0.714], ["O", 0.4927, 0.0806, 0.1206], ["O", 0.3972, 0.783, 0.5941], ["Ta", 0.4011, 0.0225, 0.2454], ["O", 0.9998, 0.3218, 0.9423], ["O", 0.3918, 0.4245, 0.6112], ["O", 0.4958, 0.7892, 0.8205], ["Al", 0.6937, 0.8676, 0.9863], ["Ta", 0.2997, 0.0865, 0.742], ["Al", 0.5261, 0.2205, 0.0746], ["O", 0.1556, 0.8346, 0.0103], ["O", 0.269, 0.1222, 0.1971], ["O", 0.2216, 0.7023, 0.821], ["Ta", 0.1508, 0.8178, 0.1816], ["O", 0.2129, 0.5823, 0.5914], ["O", 0.7755, 0.802, 0.2731], ["O", 0.1978, 0.6821, 0.2359], ["Ta", 0.6009, 0.3086, 0.3336]]}, "run_times": ["r²SCAN and HSE06 on the channel's crystal in our DFT code (8 atoms): 44 s on 16 vCPUs (Intel Xeon).", "melt, quench and vibrations of the glass with PET-MAD, 6 runs (110 atoms): 2,132 to 2,252 s each on 4 vCPUs (AMD EPYC).", "r²SCAN relaxation of the glass in our DFT code, 6 runs (110 atoms): 205 to 323 s each on 16 vCPUs (AMD EPYC, Intel Xeon).", "levels of the glass in our DFT code, once with HSE06 and twice with dielectric-dependent PBE0, 6 runs (110 atoms): 183 to 778 s each on 16 vCPUs (AMD EPYC, Intel Xeon).", "melt and quench of the insulator on the channel with PET-MAD, 10 runs (243 atoms): 1,032 to 1,824 s each on 16 vCPUs (AMD EPYC).", "r²SCAN relaxation of the stack in our DFT code, 10 runs (243 atoms): 218 to 941 s each on 16 vCPUs (AMD EPYC, Intel Xeon)."]}